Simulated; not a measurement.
{"formula": "La2NiO3F2", "space_group": "Cccm", "property": "surface energy and band edges", "of": {"face": "(0 1 0)", "termination": "half a plane of O, with F at 1.18 Å beneath it as cut"}, "method": {"name": "r²SCAN+U (U = 2.4 eV on Ni) on a slab, with HSE06 for the band edges that are marked so", "program": "dft", "known_error": "Magnets with a gap are untested, and on ten faces of other crystals ionisation energies were on average 0.8 eV too low in r²SCAN and 0.4 eV off in HSE06, and up to 1.7 and 1.1 too low. No slab in those tests had a U."}, "notes": ["The slab was started in the crystal's magnetic order, and no other was tried at the face.", "The moments are sizes, for each element's outermost atoms, however deep those lie. Each is within a sphere whose radius is about 0.4 of its atom's shortest bond, so a change in that bond at the face changes the value by that alone.", "The cut leaves half of one plane on each side, and a face that ends in a whole plane can have very different values.", "The cut breaks 12.2 La–F (2.72 Å) and 12.2 La–O (2.36 Å) bonds per nm², for the two new faces together.", "With a U, the d or f electrons at a face may have several states, and no other was sought.", "The slab is bare and stoichiometric. A learned potential (PET-OMat) chose its cut and starting positions, from which r²SCAN+U relaxed it, with its middle held. A reconstruction may have been missed.", "The remaining notes are on the crystal's structure and ground state.", "In our tests on oxides of divalent Mn or Ni, the gap in r²SCAN with a U was mostly too narrow, by up to 1.8 eV.", "r²SCAN+U can choose the wrong magnetic order, or give one to a crystal that really has none."], "caution": "Some of these results are doubtful; see the notes after them.", "values": {"surface_energy_J_per_m2": 1.15, "ionisation_energy_eV": 5.89, "electron_affinity_eV": 2.65, "ionisation_energy_hse06_eV": 6.55, "electron_affinity_hse06_eV": 2.16, "gap_at_face_eV": 3.24, "tensile_surface_stress_averaged_over_directions_N_per_m": 1.4, "outer_atoms_move_out_from_slab_middle_A": {"O": -0.27}, "moment_within_spheres_of_topmost_atoms_μB": {"Ni": 1.66}, "their_moment_within_spheres_in_the_crystal_μB": {"Ni": 1.67}}, "structure": {"cell": {"a": 5.802, "b": 12.98, "c": 5.65}, "sites": [["La", "8l", 0.2153, 0.8912, 0], ["Ni", "4e", 0.25, 0.25, 0], ["O", "4a", 0, 0, 0.25], ["O", "8h", 0, 0.2265, 0.25], ["F", "8l", 0.1381, 0.4094, 0]], "relaxed_in": "r²SCAN+U (U = 2.4 eV on Ni)", "starting_structure": "a calculated one from the Open Quantum Materials Database", "slab": {"atoms": 96, "thickness_A": 19.5, "surface_cell": {"a": 5.65, "b": 11.6, "gamma": 90.0}}}, "ground_state": {"method": "r²SCAN+U", "program": "dft", "energy_above_hull_meV_per_atom": 108, "magnetic_order": "antiferromagnetic"}, "notes_on_the_results": {"notes": ["Those differ slightly, which adds to the error of any difference between the runs, and can by itself fail a check."]}, "run_times": {"this_property": ["The learned potential PET-OMat, first guess at the structure, which DFT may not use (16 atoms): 8 s on 4 vCPUs (AMD EPYC).", "The learned potential PET-OMat, screening and relaxations of candidate slabs, 3 runs (at most 96 atoms): from 92 s (1 face) to 9.5 min (13 faces) on 16 vCPUs (AMD EPYC), summing to 16 min.", "r²SCAN+U relaxation in a fixed cell, 3 runs (spin-polarised, cell with vacuum): from 6 s (64 atoms, 6 k-points, 5 steps) to 8 s (96 atoms, 4 k-points, 6 steps) on one H100 GPU, summing to 20 s.", "r²SCAN+U single point, 3 runs (spin-polarised): from 37 s (16 atoms, 81 k-points) to 3.2 min (64 atoms, 4 k-points, cell with vacuum) on 4 vCPUs, summing to 6.4 min.", "r²SCAN+U single point, 2 runs (spin-polarised, cell with vacuum): 5 s (64 atoms, 8 k-points) and 6 s (96 atoms, 9 k-points) on one H100 GPU.", "r²SCAN+U single point (32 atoms, 32 k-points, spin-polarised): 21 s on 16 vCPUs (AMD EPYC).", "r²SCAN+U single point with band energies, 4 runs (spin-polarised, cell with vacuum): from 2.2 min (48 atoms, 12 k-points, bands at 22 k-points) to 3.5 min (96 atoms, 6 k-points, bands at 14 k-points) on 16 vCPUs (AMD EPYC), summing to 12 min.", "HSE06 single point with band energies (16 atoms, 36 k-points, bands at 3 k-points, spin-polarised): 45 s on 16 vCPUs (AMD EPYC).", "r²SCAN+U single point with band energies (16 atoms, 36 k-points, bands at 1 k-point, spin-polarised): 51 s on 4 vCPUs (AMD EPYC 7R43).", "HSE06 single point (64 atoms, 4 k-points, spin-polarised, cell with vacuum): 97 min on 32 vCPUs (AMD EPYC).", "r²SCAN+U relaxation in a fixed cell, 5 runs (spin-polarised, cell with vacuum): from 36 s (32 atoms, 9 k-points, 5 steps) to 2.9 min (96 atoms, 6 k-points, 6 steps) on 16 vCPUs (AMD EPYC), summing to 9.1 min.", "r²SCAN+U single point, 9 runs (spin-polarised): from 15 s (32 atoms, 30 k-points) to 1.7 min (96 atoms, 8 k-points, cell with vacuum) on 16 vCPUs (AMD EPYC), summing to 8.5 min.", "r²SCAN+U single point, 2 runs (spin-polarised): 26 s (16 atoms, 60 k-points) and 91 s (32 atoms, 6 k-points, cell with vacuum) on 4 vCPUs (AMD EPYC).", "HSE06 single point, 3 runs (spin-polarised, cell with vacuum): from 1.9 min (32 atoms, 6 k-points) to 7.8 min (64 atoms, 6 k-points) on 16 vCPUs (AMD EPYC), summing to 14 min.", "Together these used 69 vCPU-hours and 31 s of an H100.", "These runs were for 4 cuts of its faces together."]}}